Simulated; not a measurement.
{"formula": "DyCuSb2", "space_group": "P4/nmm", "property": "electric field gradients and quadrupole couplings", "method": {"name": "r²SCAN", "program": "our DFT code", "known_error": "In our tests on 74 crystals, 83 quadrupole couplings of various elements lay typically 10% from the measured ones, and within 25% four times in five, though small ones can be far off."}, "notes": ["The gradients are for atoms at rest. Vzz is the tensor's principal value of largest size. A coupling is the size of eQVzz/h, for the isotope's tabulated quadrupole moment Q (Stone, IAEA, INDC(NDS)-0833, 2021). A site's number counts its element's sites in the structure's order.", "Spin–orbit coupling is left out, which can move the gradients at and beside Sb. In our tests it moved some heavy elements' by next to nothing, and Bi's in Bi₂Se₃ by over half.", "In our tests on five metals of lanthanides with 4f in the core, each relaxed in both codes, our DFT code's and VASP's gradients at atoms other than the lanthanide and Pt differed by up to a quarter, and small ones and their asymmetries by more.", "Any hyperfine field from the 4f moments of Dy is left out.", "The remaining notes are on the crystal's structure and ground state.", "Dy is calculated as trivalent, with its 4f electrons held in the core, so their moment and levels are left out. Its PAW file is pslibrary's, regenerated with an added f projector that was set by agreement with VASP.", "The ground state's values with spin–orbit coupling are our DFT code's without it, plus the changes that VASP finds in r²SCAN, since our DFT code can't add it with our PAW files that hold 4f electrons in the core."], "caution": "Some of these results are doubtful; see the notes after them.", "values": {"sites": {"Dy": {"Vzz_1e21_V_per_m2": null}, "Cu": {"Vzz_1e21_V_per_m2": 0.09, "asymmetry": 0.0, "Vzz_axis": "along c", "isotope": "63Cu", "quadrupole_coupling_size_MHz": 0.458, "highest_NQR_line_MHz": 0.229}, "Sb1": {"Vzz_1e21_V_per_m2": -33.9, "asymmetry": 0.0, "isotope": "121Sb", "quadrupole_coupling_size_MHz": 446, "highest_NQR_line_MHz": 134}, "Sb2": {"Vzz_1e21_V_per_m2": 4.93, "asymmetry": 0.0, "isotope": "121Sb", "quadrupole_coupling_size_MHz": 64.7, "highest_NQR_line_MHz": 19.4}}}, "structure": {"origin_choice": 2, "cell": {"a": 4.251, "c": 10.029}, "sites": [["Dy", "2c", 0.25, 0.25, 0.2518], ["Cu", "2a", 0.75, 0.25, 0], ["Sb", "2b", 0.75, 0.25, 0.5], ["Sb", "2c", 0.25, 0.25, 0.8415]], "relaxed_in": "r²SCAN", "starting_structure": "a calculated one from the Materials Project"}, "ground_state": {"method": "r²SCAN", "program": "our DFT code", "energy_above_hull_meV_per_atom": 0, "magnetic_order_without_4f_moments": "none"}, "notes_on_the_results": {"notes": ["In 10²¹ V/m², Vzz comes out as +1.47 (asymmetry 0.00) at Dy. That isn't given as a value, since the 4f electrons are frozen as a round shell, which leaves out their own gradient.", "At Cu, a coarser mesh of k-points changes the gradient by 11%.", "By Löwdin's projections, Cu's d orbitals hold 9.78 electrons, and dxy + dx²−y² − (dxz + dyz)/2 − dz² is +0.02, with z along the axis of Vzz. These counts move charge from anions to cations, so they compare only between sites with like neighbours, and to about 0.03 electron. A positive imbalance makes Vzz more positive, but uneven p orbitals, which aren't counted, often outweigh it.", "At Sb1 and Sb2, a coarser mesh of k-points may change the gradient by up to a quarter, or by 0.04 × 10²¹ V/m² where it is small."]}, "run_times": {"this_property": ["Our DFT code, r²SCAN single point with electric field gradients (8 atoms, 2,250 k-points): 11 s on 16 vCPUs (AMD EPYC).", "Our DFT code, r²SCAN single point with electric field gradients (8 atoms, 1,024 k-points): 27 s on 4 vCPUs (AMD EPYC).", "Our DFT code, r²SCAN single point (8 atoms, 486 k-points): 23 s on 4 vCPUs (AMD EPYC).", "Together these used 6.3 vCPU-minutes."]}}